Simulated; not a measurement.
{"formula": "K3Fe2Cl8", "space_group": "P-1", "property": "altermagnetism and spin splitting", "method": {"name": "r²SCAN+U+rVV10 (U = 2.5 eV on Fe)", "program": "dft", "known_error": "Its classing of a given order agreed with a second analysis for all 137 antiferromagnets in our tests, so it is as sure as the calculated order and structure."}, "notes": ["These values belong to the calculated collinear order, which may well not be the real one, and another order would have others.", "The remaining notes are on the crystal's structure and ground state.", "r²SCAN+U+rVV10 can choose the wrong magnetic order, or give one to a crystal that really has none.", "With a U, an order of the d orbitals can distort a crystal far more than it really does."], "caution": "The crystal's structure or ground state is in some doubt; see the notes after the results.", "values": {"is_altermagnet": false, "largest_spin_moment_within_a_sphere_μB": 3.72}, "structure": {"cell": {"a": 7.001, "b": 7.02, "c": 9.402, "alpha": 111.61, "beta": 90.11, "gamma": 119.56}, "sites": [["K", "1a", 0, 0, 0], ["K", "2i", 0.2005, 0.4011, 0.6009], ["Fe", "2i", 0.4086, 0.8142, 0.2198], ["Cl", "2i", 0.2071, 0.5263, 0.3047], ["Cl", "2i", 0.2189, 0.0096, 0.6898], ["Cl", "2i", 0.3204, 0.6387, 0.9571], ["Cl", "2i", 0.3252, 0.1033, 0.3108]], "relaxed_in": "r²SCAN+U+rVV10 (U = 2.5 eV on Fe)", "starting_structure": "a calculated one from the Alexandria database"}, "ground_state": {"method": "r²SCAN+U+rVV10", "program": "dft", "energy_above_hull_meV_per_atom": 45, "magnetic_order": "antiferromagnetic", "kind_of_order_is_decided_in_this_method": false}, "notes_on_the_results": {"notes": ["In the calculated order, spins are parallel out to 4.77 Å, and opposed in half of the Fe–Fe pairs at 5.50 Å and in none at 5.55 Å. The real crystal's pattern can be another.", "It isn't an altermagnet, since a translation takes one spin's atoms to the other's, which makes the two spins' bands the same at every k-point. None of the orders that were searched is one.", "The remaining notes are on the crystal's structure and ground state.", "The crystal's relaxation began in space group R-3m with 13 atoms in the primitive cell, and didn't keep that symmetry.", "The magnetic order is undecided, since the lowest states are too close to rank with confidence.", "The ground state's Fermi level lies less than 0.1 eV above a gap of about 1.6 eV, with 2 electrons between them for every 26 atoms, and less than 0.1 eV below a gap of about 1.6 eV, with 2 holes between them for every 26 atoms.", "The crystal comes out as a metal with its U, which suits insulators: a U favours moments, and an order of charges or orbitals that would open a gap can be missed."]}}